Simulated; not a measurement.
{"formula": "C13H9ClN2O2", "space_group": "P2_1", "property": "spin–orbit splittings at the band edges", "method": {"name": "r²SCAN with spin–orbit coupling", "program": "dft", "known_error": "In our tests on 11 semiconductors with no atom heavier than tellurium, r²SCAN's split-off energies were typically 5% under the measured ones (in Carrier and Wei, arXiv:cond-mat/0403409), while its gaps are usually too narrow, and its spin splittings have had only one test against measurement (Sakano et al., arXiv:1205.3005)."}, "notes": ["The bands, and so the gap, were made self-consistent with spin–orbit coupling, with no atom moved.", "Coordinates of k are in the reciprocal axes of the conventional cell.", "The remaining notes are on the crystal's structure and ground state.", "In a crystal of molecules, the gap in r²SCAN+rVV10 was typically 35 to 45% narrower than by G₀W₀ in our tests."], "structure": {"cell": {"a": 3.698, "b": 5.716, "c": 25.142, "beta": 93.63}, "sites": [["C", "2a", 0.0412, 0, 0.1242], ["C", "2a", 0.0957, 0.9296, 0.1773], ["C", "2a", 0.1421, 0.856, 0.0833], ["C", "2a", 0.0841, 0.6077, 0.6464], ["C", "2a", 0.0977, 0.6775, 0.6994], ["C", "2a", 0.2522, 0.7115, 0.1891], ["C", "2a", 0.2224, 0.6712, 0.553], ["C", "2a", 0.2202, 0.7524, 0.6074], ["C", "2a", 0.2981, 0.6407, 0.0961], ["C", "2a", 0.2386, 0.9, 0.7131], ["C", "2a", 0.3548, 0.5664, 0.1488], ["C", "2a", 0.366, 0.9741, 0.6222], ["C", "2a", 0.3702, 0.0459, 0.6755], ["H", "2a", -0.0284, 0.4382, 0.635], ["H", "2a", 0.0833, 0.6681, 0.8849], ["H", "2a", 0.0986, 0.9096, 0.0421], ["H", "2a", 0.1016, 0.4977, 0.5445], ["H", "2a", 0.2885, 0.6585, 0.2303], ["H", "2a", 0.2396, 0.9529, 0.7544], ["H", "2a", 0.4778, 0.3979, 0.158], ["H", "2a", 0.5163, 0.5469, 0.4485], ["H", "2a", 0.5172, 0.7159, 0.3137], ["O", "2a", 0.3546, 0.7841, 0.5171], ["O", "2a", 0.4996, 0.62, 0.4128], ["N", "2a", -0.0281, 0.5198, 0.7367], ["N", "2a", 0.0204, 0.5868, 0.7845], ["Cl", "2a", 0.425, 0.4586, 0.0453]], "relaxed_in": "r²SCAN+rVV10", "starting_structure": "a measured one from the Crystallography Open Database"}, "values": {"r²SCAN_gap_without_the_coupling_eV": 2.1, "r²SCAN_gap_with_the_coupling_eV": 2.1, "valence_top_at": "near k = (0.36, 0.13, −0.17)", "conduction_bottom_at": "zone-boundary point k = (0.5, 0, −0.5)", "valence_spin_splitting_meV": 0, "conduction_spin_splitting_meV": 0, "conduction_spin_splitting_coefficient_α_eV_Å": "under 0.05"}, "ground_state": {"method": "r²SCAN+rVV10", "program": "dft", "energy_above_hull_meV_per_atom": 337, "magnetic_order": "none"}, "notes_on_the_results": {"notes": ["Without the coupling, neither edge is a threefold level that lies clear of the other bands, so no split-off energy is given.", "Spins at the valence edge: the band's two branches lie within 1 meV of each other. The edge is a valley away from the k-points at which time reversal makes them meet, so it has no linear coefficient.", "Spins at the conduction edge: the band's two branches lie within 1 meV of each other. Near the zone-boundary point k = (0.5, 0, −0.5) they have no splitting that is linear in k, or one with a coefficient under 0.05 eV Å.", "The remaining notes are on the crystal's structure and ground state.", "Its volume ends 7% smaller than in the measured structure from which it began. The calculation leaves out thermal and zero-point expansion."]}, "run_times": {"this_property": ["r²SCAN single point, 2 runs (54 atoms): 13 s (24 k-points) and 20 s (80 k-points) on 16 vCPUs (Intel Xeon).", "r²SCAN single point with band energies, 3 runs (54 atoms, 24 k-points): from 9 s (bands at 10 k-points) to 37 s (bands at 55 k-points) on 16 vCPUs (Intel Xeon), summing to 71 s.", "r²SCAN+SOC single point with band energies (54 atoms, 24 k-points, with a search for the band edges over many further k-points): 4.4 min on 16 vCPUs (Intel Xeon).", "Together these used 98 vCPU-minutes."]}}